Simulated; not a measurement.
{"subject": "AlSb with S on 3.12% of the Sb sites (5.4×10²⁰ cm⁻³)", "series": ["Dopants on 3.12% of the Sb sites of AlSb (5.4×10²⁰ cm⁻³)", "S on Sb in AlSb"], "host": {"name": "AlSb", "space_group": "F-43m", "conventional_vectors_ang": {"a": [6.158, 0.0, 0.0], "b": [0.0, 0.0, 6.158], "c": [0.0, -6.158, 0.0]}, "about": "Its lattice was relaxed beforehand in our DFT code, with r²SCAN+rVV10.", "conduction_edge_at": "0.88 of the way from Γ to X", "valence_edge_at": "Γ"}, "cell": {"about": "One neutral dopant in a periodic cell with the undoped lattice, so the dopants form an ordered array, all of them substitutional, with no pairs, clusters or compensating defects. It doesn't show whether so much can be dissolved, or how much of it would be active in a real sample. In particular, one neutral dopant can't form a negative DX centre by taking another's electron.", "formula": "Al32Sb31S", "nearest_dopants_apart_ang": 12.3, "vectors_ang": [[12.316, 0.0, 0.0], [0.0, 12.316, 0.0], [0.0, 0.0, 12.316]]}, "structure": {"method": "r²SCAN in VASP 6.6.1 (our patched build), on a k-mesh of 3×3×3, through Γ, with our own optimiser. PBEsol first relaxed 6 starts with no symmetry in a cell of 64 atoms: the dopant on its site, with its neighbours moved out or in, with a bond broken in either of two ways, and shaken. r²SCAN then relaxed the lowest few there, each with the symmetry that it nearly had, and the best once more with no symmetry and a bond stretched. A form with less symmetry is taken only if it's lower by about 0.03 eV. In r²SCAN, a dopant whose valence differs from the replaced atom's began with a moment, and unless one is given lost it, or was lower without it. A hybrid's own relaxation, which wasn't run, might trap a carrier that this leaves free.", "site": "Sb site, beside 4 Al", "point_group": "-43m", "keeps_the_site's_symmetry": true, "dopant's_move_ang": 0.0, "bonds_ang": ["Al 2.515", "Al 2.515", "Al 2.515", "Al 2.515"], "the_replaced_atom's_bonds_ang": ["Al 2.667", "Al 2.667", "Al 2.667", "Al 2.667"], "atoms_near_the_dopant_ang": ["S 0.000 0.000 0.000", "Al -1.452 1.452 1.452", "Al -1.452 -1.452 -1.452", "Al 1.452 1.452 -1.452", "Al 1.452 -1.452 1.452"]}, "lattice_strain": {"method": "r²SCAN in VASP 6.6.1 (our patched build): the doped cell's stress, less the undoped cell's and corrected for the plane waves' cutoff and the forces left on its atoms, over the host's stiffness. This is the strain that would free the cell, to first order, averaged over the dopant's orientations. It includes the free carriers' own effect. The bands below are at the undoped lattice, and the gap's further change is the undoped host's under this strain, in r²SCAN.", "known_error": "Against measured lattices, for 17 dopants in Si, Ge, diamond, GaAs, GaSb and two oxides, the median error in the strain over the dopants' density was 0.25 Å³, or 9%, with every sign right, which passed our check. In those oxides, Nb's in SrTiO₃ was 1% too large, and Sn's in In₂O₃ 37% too small. It has no layered host. ", "mean_linear_strain_percent": -0.299, "linear_strain_over_the_dopants'_density_ang3": -5.58, "gap's_further_change_eV": -0.012}, "bands": {"method": "Each method is a self-consistent run in VASP 6.6.1 (our patched build) on the structure above, with a Gaussian smearing of 0.08 eV and no spin–orbit coupling. Our own script unfolds its orbitals by projecting them on the host's Bloch states. A doped cell's band edge is where most of the weight of the host's edge state has gone, so the dopant's own states may lie in the gap beyond it. Where the dopant splits degenerate states, an edge or valley is the mean of those that fold onto one k-point of the cell. Changes are from the same cell with no dopant, and an edge's own shift is against the mean potential at the cores of the host's atoms beyond the dopant's neighbours. A share on an atom is that of the weight within all the atoms' spheres. Carriers count as free where over half of their orbital (or 35%, if that gives a whole number of them) lies on the host's few states nearest the edge, or nearly all on its nearest dozen, and the edge itself holds some. Two filled orbitals that share one such state evenly count as one. The plane waves reach 330 eV, with the PAW files Al_GW, S_GW and Sb_GW. Levels are from the doped cell's valence edge, and their ranges are over the k-points that were run. The dopant's own are the states with over a quarter of their weight on it, within the energies that were looked at. For these levels, an edge that isn't well defined is taken as the undoped cell's, aligned by the potential at the cores, or, in a cell with no free carriers or partly filled band, as its lowest empty level, if that is higher.", "known_error": "Which of a dopant's carriers are bound, and its own levels, weren't checked against measurements, and one dopant in a cell can't be a mixture of charge states. Mo on 6.25% of In₂O₃'s In sites has no free electrons here in HSE06, though measured Mo-doped films have 2 to 5×10²⁰ cm⁻³. In our tests on F in ZnO and Al in Si, a cutoff of 620 eV with finer grids moved the meta-GGAs' change of gap, Fermi level and mass by at most 1%. For Al in 54 atoms of Si, a finer k-mesh moved HSE06's by 3%, 1% and under 1%. The array's shape matters. For 147 dopants in two shapes of cell, scaled to one concentration, r²SCAN's change of gap differed by a median of 0.012 eV (28% of it), and for one in ten by over 0.04 eV, or more than its own size.", "HSE06, a screened hybrid": {"k_mesh": "2×2×2, shifted off Γ", "spin": "It was run without spin.", "outcome": "The dopant mixes so strongly with the host's conduction band that its electrons are neither clearly free nor clearly bound, so they are given no number, Fermi level or mass.", "undoped_gap_eV": 1.739, "conduction_edge": {"note": "It isn't well defined, since the dopant spreads its weight over levels that lie well apart.", "split_between": [{"shift_eV": -0.211, "weight_percent": 27}, {"shift_eV": 0.034, "weight_percent": 70}]}, "valence_edge": {"shift_eV": -0.053, "weight_kept_percent": 95, "on_the_dopant_percent": 0.6}, "next_valleys": [{"band": "conduction", "at": "L", "from_the_edge_when_undoped_eV": 0.191, "change_eV": null}, {"band": "conduction", "at": "Γ", "from_the_edge_when_undoped_eV": 0.527, "change_eV": null}], "impurity_bands_in_the_gap": [{"range_at_its_few_k_points_eV": [1.33, 1.82], "on_the_dopant_percent": 10, "on_its_neighbours_percent": 22, "can_hold_electrons": 2}], "energies_looked_at_eV": [-1.0, 3.2], "notes": ["Its k-mesh is too coarse to give a wide band's mean level or filling, and may part one such band into several entries."]}, "r²SCAN, a meta-GGA": {"k_mesh": "6×6×6, shifted off Γ", "spin": "It was run without spin.", "outcome": "The dopant mixes so strongly with the host's conduction band that its electrons are neither clearly free nor clearly bound, so they are given no number, Fermi level or mass.", "undoped_gap_eV": 1.469, "conduction_edge": {"note": "It isn't well defined, since the dopant spreads its weight over levels that lie well apart.", "split_between": [{"shift_eV": -0.162, "weight_percent": 35}, {"shift_eV": 0.043, "weight_percent": 61}]}, "valence_edge": {"shift_eV": -0.052, "weight_kept_percent": 95, "on_the_dopant_percent": 0.6}, "next_valleys": [{"band": "conduction", "at": "L", "from_the_edge_when_undoped_eV": 0.229, "change_eV": null}, {"band": "conduction", "at": "Γ", "from_the_edge_when_undoped_eV": 0.626, "change_eV": null}]}, "TASK, a meta-GGA made for band gaps": {"k_mesh": "6×6×6, shifted off Γ", "spin": "It was run without spin.", "outcome": "The dopant mixes so strongly with the host's conduction band that its electrons are neither clearly free nor clearly bound, so they are given no number, Fermi level or mass.", "undoped_gap_eV": 2.083, "conduction_edge": {"note": "It isn't well defined, since the dopant spreads its weight over levels that lie well apart.", "split_between": [{"shift_eV": -0.166, "weight_percent": 46}, {"shift_eV": 0.039, "weight_percent": 47}]}, "valence_edge": {"shift_eV": -0.053, "weight_kept_percent": 95, "on_the_dopant_percent": 0.6}, "next_valleys": [{"band": "conduction", "at": "L", "from_the_edge_when_undoped_eV": 0.373, "change_eV": null}, {"band": "conduction", "at": "Γ", "from_the_edge_when_undoped_eV": 0.956, "change_eV": null}]}, "LAK, a meta-GGA made for gaps and bonding": {"k_mesh": "6×6×6, shifted off Γ", "spin": "It was run without spin.", "outcome": "The dopant mixes so strongly with the host's conduction band that its electrons are neither clearly free nor clearly bound, so they are given no number, Fermi level or mass.", "undoped_gap_eV": 1.645, "conduction_edge": {"note": "It isn't well defined, since the dopant spreads its weight over levels that lie well apart.", "split_between": [{"shift_eV": -0.166, "weight_percent": 33}, {"shift_eV": 0.043, "weight_percent": 63}]}, "valence_edge": {"shift_eV": -0.054, "weight_kept_percent": 95, "on_the_dopant_percent": 0.6}, "next_valleys": [{"band": "conduction", "at": "L", "from_the_edge_when_undoped_eV": 0.216, "change_eV": null}, {"band": "conduction", "at": "Γ", "from_the_edge_when_undoped_eV": 0.706, "change_eV": null}]}}, "run_times": ["PBEsol relaxation of a doped cell in VASP, 6 runs (64 atoms): 208 to 713 s each on 8 vCPUs (AMD EPYC).", "r²SCAN relaxation of a doped cell in VASP (64 atoms): 441 s on 16 vCPUs (Intel Xeon).", "r²SCAN relaxation of a doped cell in VASP (64 atoms): 1,130 s on 32 vCPUs (AMD EPYC).", "r²SCAN bands of the doped cell in VASP (64 atoms): 562 s on 32 vCPUs (AMD EPYC).", "r²SCAN stress of the doped cell in VASP (64 atoms): 1,295 s on 16 vCPUs (Intel Xeon).", "r²SCAN stress of the undoped cell in VASP (64 atoms): 576 s on 16 vCPUs (AMD EPYC).", "r²SCAN bands of the undoped cell in VASP (64 atoms): 369 s on 32 vCPUs (AMD EPYC).", "r²SCAN bands of the undoped cell with carriers in a uniform background in VASP (64 atoms): 530 s on 32 vCPUs (Intel Xeon).", "TASK bands of the doped cell in VASP (64 atoms): 475 s on 32 vCPUs (Intel Xeon).", "TASK bands of the undoped cell in VASP (64 atoms): 410 s on 32 vCPUs (Intel Xeon).", "TASK bands of the undoped cell with carriers in a uniform background in VASP (64 atoms): 457 s on 32 vCPUs (AMD EPYC).", "LAK bands of the doped cell in VASP (64 atoms): 581 s on 32 vCPUs (AMD EPYC).", "LAK bands of the undoped cell in VASP (64 atoms): 419 s on 32 vCPUs (AMD EPYC).", "HSE06 bands of the doped cell in VASP (64 atoms): 2,010 s on 32 vCPUs (AMD EPYC).", "HSE06 bands of the undoped cell in VASP (64 atoms): 1,646 s on 32 vCPUs (AMD EPYC).", "HSE06 bands of the undoped cell with carriers in a uniform background in VASP (64 atoms): 1,684 s on 32 vCPUs (Intel Xeon)."]}